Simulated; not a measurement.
{"formula": "K4NpO5", "space_group": "P-1", "property": "relaxed structure and formation energy", "method": {"name": "r²SCAN", "program": "dft", "known_error": "On compounds of Pa to Cm in our tests, with or without rVV10, it missed over 50 measured formation enthalpies by 0.07 to 0.08 eV per atom and 147 volumes by 2.2% on average."}, "notes": ["A learned potential took the relaxation's first steps, and DFT finished it. No distortion of lower symmetry was looked for, except any that an order of spins or orbitals brings, so the crystal may be unstable against one.", "The values with spin–orbit coupling rest on a further run, with no atom moved and the spins started along c. All the others leave it out. With Pa to Cm we haven't tested the coupling's effect on the formation energy against measurement, and it can differ much between functionals and between programs.", "The hull is built from a list of measured and predicted phases of these elements, in the same method. Most of those were relaxed by a learned potential and then loosely by DFT, which in a few left the potential's cell as it was.", "In our tests the cohesive energies of Th to Cm missed by up to 1 eV per atom.", "A label such as K1 counts that element's sites, in the structure's order.", "The formation energy is relative to bcc K, α-Np and O₂ molecules.", "A partly filled 5f shell has several states in r²SCAN, and a calculation can end in one that is up to 0.1 eV per atom above the lowest, with another gap and another ranking of the magnetic orders.", "The moments on neptunium are the spins alone, without the orbital moment, which opposes the spin and is usually as large or larger. The real moments on neptunium, and their order, may be quite different, or they may vanish.", "Neptunium has no stable isotope, so this crystal is radioactive.", "With spin–orbit coupling a gap in r²SCAN is usually too narrow, so it needn't be nearer the real one than the gap without.", "r²SCAN can choose the wrong magnetic order, or give one to a crystal that really has none."], "values": {"formation_energy_eV_per_atom": -2.373, "energy_above_hull_meV_per_atom": 0, "cohesive_energy_eV_per_atom": 4.57, "band_gap_eV": 1.98, "gap_is_direct": true, "least_direct_gap_eV": 1.98, "density_g_per_cm3": 4.43, "volume_Å3_per_atom": 17.74, "magnetic_order": "antiferromagnetic", "kind_of_order_is_decided_in_this_method": true, "net_moment_μB_per_formula_unit": 0.0, "formation_energy_with_spin_orbit_eV_per_atom": -2.4, "band_gap_with_spin_orbit_eV": 1.72, "dimensions_of_bonding": 3, "is_polar": false, "nearest_neighbours_Å": {"Np–O": 2.01, "K–O": 2.61}, "neighbours": {"K1": "6 O (2 at 2.61, 2 at 2.67 and 2 at 3.30 Å)", "K2": "6 O (2 at 2.65, 2 at 2.69 and 2 at 2.71 Å)", "K3": "6 O (3 at 2.64 to 2.67 and 3 at 3.06 to 3.16 Å)", "K4": "6 O at 2.64 to 3.07 Å", "K5": "6 O at 2.67 to 2.81 Å", "Np": "6 O at 2.01 to 2.26 Å [NpO₆ octahedron, uneven bonds, angles 75 to 96°]", "O1 and O4": "1 Np at 2.04 to 2.07 Å and 5 K (4 at 2.61 to 2.79 and 1 at 3.16 to 3.30 Å)", "O2 and O3": "1 Np at 2.01 Å and 5 K at 2.67 to 3.08 Å", "O5": "2 Np at 2.22 and 2.26 Å (105° apart) and 4 K at 2.65 to 3.06 Å"}, "shortest_distances_of_other_pairs_Å": {"K–K": 3.5, "Np–Np": 3.55, "K–Np": 3.66}, "lowest_mixture_of_other_formulas": [{"formula": "K6NpO6", "space_group": "R-3", "share_of_atoms": 0.65, "formation_energy_eV_per_atom": -2.126, "structure_is_by_analogy": true}, {"formula": "K2NpO4", "space_group": "I4/mmm", "share_of_atoms": 0.35, "formation_energy_eV_per_atom": -2.722, "structure_is_from": "the Materials Project"}], "energy_above_that_mixture_meV_per_atom": -38}, "structure": {"cell": {"a": 6.421, "b": 6.459, "c": 9.672, "alpha": 108.92, "beta": 101.43, "gamma": 102.31}, "sites": [["K", "1a", 0, 0, 0], ["K", "1f", 0.5, 0, 0.5], ["K", "2i", -0.0023, 0.6106, 0.1998], ["K", "2i", 0.0193, 0.8021, 0.5964], ["K", "2i", 0.4995, 0.8013, 0.097], ["Np", "2i", 0.4942, 0.4054, 0.3049], ["O", "2i", 0.2903, 0.4071, 0.1111], ["O", "2i", 0.2941, 0.0954, 0.2658], ["O", "2i", 0.3031, 0.2862, 0.657], ["O", "2i", 0.305, 0.7441, 0.8075], ["O", "2i", 0.3167, 0.5695, 0.4636]], "relaxed_in": "r²SCAN", "before_relaxation": {"source": "a guess, made by putting other elements into another crystal's structure, and relaxing or resizing it with learned potentials", "space_group": "P-1", "cell": {"a": 6.437, "b": 6.456, "c": 9.664, "alpha": 108.95, "beta": 101.54, "gamma": 102.24}, "sites": [["K", "1a", 0, 0, 0], ["K", "1f", 0.5, 0, 0.5], ["K", "2i", 0.0011, 0.6102, 0.2027], ["K", "2i", 0.0192, 0.8067, 0.5981], ["K", "2i", 0.4972, 0.7987, 0.0958], ["Np", "2i", 0.4956, 0.4046, 0.3055], ["O", "2i", 0.2919, 0.4057, 0.1124], ["O", "2i", 0.2954, 0.094, 0.266], ["O", "2i", 0.303, 0.2863, 0.6572], ["O", "2i", 0.304, 0.7454, 0.8051], ["O", "2i", 0.3169, 0.5683, 0.4626]]}}, "notes_on_the_results": {"notes": ["Through its 6 O, Np shares an edge with 1 Np. That count leaves out K.", "Learned potentials relaxed some other structures of this formula and put them higher, and DFT didn't calculate them, so one may still be lower. The nearest is in space group I4/m, and is estimated to lie about 35 meV per atom higher.", "The relaxed crystal is itself among the listed phases, one built by analogy with a form of K₄UO₅.", "The band gap is direct, at the zone-boundary point k = (0.5, 0, −0.5). The valence bands are as high at Γ, to within 0.01 eV. r²SCAN puts the filled 5f levels of neptunium too high and the empty ones too low, so the real gap may be much wider than r²SCAN's, as it was by 1.5 to 2 eV in our tests of three dioxides. Here k is in the reciprocal axes of the conventional cell."]}, "run_times": {"relaxation_and_ground_state": ["The learned potential PET-OMat, first guess at the structure, which DFT may not use (20 atoms): 9 s on 4 vCPUs (AMD EPYC).", "r²SCAN single point, 39 runs (spin-polarised): from 24 s (20 atoms, 40 k-points, light settings) to 3.3 min (40 atoms, 24 k-points, light settings) on 16 vCPUs (Intel Xeon), summing to 49 min.", "r²SCAN single point (20 atoms, 36 k-points, light settings): 25 s on 4 vCPUs (Intel Xeon).", "r²SCAN relaxation (20 atoms, 36 k-points, spin-polarised, 7 steps): 2.6 min on 16 vCPUs (Intel Xeon).", "r²SCAN single point with band energies, 3 runs (20 atoms, spin-polarised): from 52 s (18 k-points, bands at 13 k-points) to 4.4 min (120 k-points, bands at 140 k-points) on 16 vCPUs (Intel Xeon), summing to 7.2 min.", "r²SCAN+SOC single point with band energies, 2 runs (20 atoms, 18 k-points): 4.4 min (bands at 13 k-points) and 41 min (with a search for the band edges over many further k-points) on 16 vCPUs (Intel Xeon).", "Together these used 28 vCPU-hours."]}}